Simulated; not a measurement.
{"formula": "Tl2Ag2TiSe4", "space_group": "C222", "property": "electric field gradients and quadrupole couplings", "method": {"name": "r²SCAN+rVV10", "program": "dft", "known_error": "In our tests on 74 crystals, 83 quadrupole couplings of various elements lay typically 10% from the measured ones, and within 25% four times in five, though small ones can be far off."}, "notes": ["The gradients are for atoms at rest. Vzz is the tensor's principal value of largest size. A coupling is the size of eQVzz/h, for the isotope's tabulated quadrupole moment Q (Stone, IAEA, INDC(NDS)-0833, 2021). A site's number counts its element's sites in the structure's order.", "Spin–orbit coupling is left out, which can move the gradients at and beside Tl. In our tests it moved some heavy elements' by next to nothing, and Bi's in Bi₂Se₃ by over half.", "We haven't compared a gradient at Tl with measurement, so the known error doesn't cover it.", "The remaining notes are on the crystal's structure and ground state.", "r²SCAN+rVV10 puts Cu's and Ag's filled d levels too high, so such a compound's gap is typically 0.6 to 1.1 eV too narrow, and can close.", "With spin–orbit coupling a gap in r²SCAN+rVV10 is usually too narrow, so it needn't be nearer the real one than the gap without."], "structure": {"cell": {"a": 6.028, "b": 13.364, "c": 6.006}, "sites": [["Tl", "4k", 0.25, 0.25, 0.2466], ["Ag", "2a", 0, 0, 0], ["Ag", "2c", 0.5, 0, 0.5], ["Ti", "2b", 0, 0.5, 0], ["Se", "8l", 0.2233, 0.3868, 0.7774]], "relaxed_in": "r²SCAN+rVV10", "starting_structure": "a guess, made by putting other elements into another crystal's structure, and relaxing or resizing it with learned potentials"}, "values": {"sites": {"Tl": {"Vzz_1e21_V_per_m2": 8.22, "asymmetry": 0.61}, "Ag1": {"Vzz_1e21_V_per_m2": -4.06, "asymmetry": 0.09}, "Ag2": {"Vzz_1e21_V_per_m2": -4.08, "asymmetry": 0.12}, "Ti": {"Vzz_1e21_V_per_m2": -1.33, "asymmetry": 0.06, "Vzz_axis": "along b", "isotope": "49Ti", "quadrupole_coupling_size_MHz": 7.92, "highest_NQR_line_MHz": 1.7}, "Se": {"Vzz_1e21_V_per_m2": 10.2, "asymmetry": 0.75}}}, "ground_state": {"method": "r²SCAN+rVV10", "program": "dft", "energy_above_hull_meV_per_atom": 0, "magnetic_order": "none"}, "run_times": {"this_property": ["r²SCAN+rVV10 single point with electric field gradients (9 atoms, 144 k-points): 60 s on 4 vCPUs (Intel Xeon)."]}}